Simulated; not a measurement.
{"formula": "BaCu5As3", "space_group": "Cmcm", "property": "relaxed structure and formation energy", "method": {"name": "r²SCAN", "program": "dft", "known_error": "On compounds other than oxides and halides in our tests, it missed measured formation enthalpies by 0.06 eV per atom and volumes by 1.6% on average. Its competing phases and elements may have used any of our builds. Put on one zero, their energies agreed within 0.13 meV per atom in nine of ten, but about one magnetic run in fifty ended in another state."}, "notes": ["A learned potential took the relaxation's first steps, and DFT finished it. No distortion of lower symmetry was looked for, except any that an order of spins or orbitals brings, so the crystal may be unstable against one.", "The hull is built from a list of measured and predicted phases of these elements, in the same method. Most of those were relaxed by a learned potential and then loosely by DFT, which in a few left the potential's cell as it was.", "In our tests the cohesive energies of 22 transition metals missed by 0.4 eV per atom on average, and a compound carries its elements' errors in proportion.", "The states at the Fermi level are averaged over about 0.1 eV.", "A label such as Cu1 counts that element's sites, in the structure's order.", "The formation energy is relative to bcc Ba, fcc Cu and black As (not its usual form).", "Our list of phases has no other structure of this formula, so none was compared."], "values": {"formation_energy_eV_per_atom": -0.363, "energy_above_hull_meV_per_atom": 8, "cohesive_energy_eV_per_atom": 3.71, "band_gap_eV": 0.0, "states_at_fermi_level_per_eV_per_atom": 0.36, "unenhanced_sommerfeld_coefficient_mJ_per_K2_per_mol_of_atoms": 0.85, "density_g_per_cm3": 7.29, "volume_Å3_per_atom": 17.2, "magnetic_order": "none", "dimensions_of_bonding": 3, "is_polar": false, "nearest_neighbours_Å": {"Cu–As": 2.43, "Cu–Cu": 2.45, "Ba–As": 3.3}, "neighbours": {"Ba": "7 As (4 at 3.30, 2 at 3.41 and 1 at 3.52 Å)", "Cu1": "6 Cu (2 at 2.45 and 4 at 2.77 Å) and 4 As at 2.58 Å [2 more As at 3.38 Å]", "Cu2": "4 As (1 at 2.43, 1 at 2.45 and 2 at 2.52 Å) and 5 Cu (1 at 2.45, 2 at 2.80 and 2 at 3.05 Å) [CuAs₄ tetrahedron, angles 104 to 119°]", "Cu3": "4 As (3 at 2.49 and 1 at 2.53 Å) and 5 Cu (1 at 2.56, 2 at 2.77 and 2 at 2.80 Å)", "As1": "6 Cu (2 at 2.45 and 4 at 2.49 Å) and 3 Ba (2 at 3.41 and 1 at 3.52 Å)", "As2": "7 Cu at 2.43 to 2.58 Å and 2 Ba at 3.30 Å"}, "shortest_distances_of_other_pairs_Å": {"Ba–Cu": 3.55}, "lowest_mixture_of_other_formulas": [{"formula": "BaCu8As4", "space_group": "I4/m", "share_of_atoms": 0.722, "formation_energy_eV_per_atom": -0.274, "structure_is_from": "the Materials Project"}, {"formula": "Ba2Cu3As4", "space_group": "Ibam", "share_of_atoms": 0.25, "formation_energy_eV_per_atom": -0.692, "structure_is_by_analogy": true}, {"formula": "Cu", "share_of_atoms": 0.028}], "energy_above_that_mixture_meV_per_atom": 8}, "structure": {"cell": {"a": 4.006, "b": 12.549, "c": 12.32}, "sites": [["Ba", "4c", 0, 0.1686, 0.25], ["Cu", "4a", 0, 0, 0], ["Cu", "8f", 0, 0.1847, 0.5652], ["Cu", "8f", 0, 0.4488, 0.1463], ["As", "4c", 0, 0.8882, 0.25], ["As", "8f", 0, 0.3769, 0.5424]], "relaxed_in": "r²SCAN", "before_relaxation": {"source": "a calculated one from the Alexandria database", "space_group": "Cmcm", "cell": {"a": 4.05, "b": 12.69, "c": 12.413}, "sites": [["Ba", "4c", 0, 0.1694, 0.25], ["Cu", "4a", 0, 0, 0], ["Cu", "8f", 0, 0.1859, 0.565], ["Cu", "8f", 0, 0.4494, 0.1466], ["As", "4c", 0, 0.8892, 0.25], ["As", "8f", 0, 0.3772, 0.542]]}}, "notes_on_the_results": {"notes": ["Through its 7 As, Ba shares faces with 2 Ba, edges with 14 Cu, and corners with 4 Ba and 18 Cu. Through its 4 As, Cu1 shares edges with 2 Ba and 8 Cu, and corners with 4 Ba and 8 Cu (Cu–As–Cu 128 to 134°). Through its 4 As, Cu2 shares edges with 3 Ba and 5 Cu, and corners with 3 Ba and 13 Cu (Cu–As–Cu 105 to 143°). Through its 4 As, Cu3 shares edges with 3 Ba and 6 Cu, and corners with 4 Ba and 10 Cu (Cu–As–Cu 107 to 145°).", "The relaxed crystal is itself among the listed phases, one from Alexandria.", "No lower state came from starting with parallel spins."]}, "run_times": {"relaxation_and_ground_state": ["The learned potential PET-MAD, first guess at the structure, which DFT may not use (18 atoms): 18 s on 4 vCPUs (AMD EPYC).", "r²SCAN single point, 5 runs (18 atoms): from 12 s (96 k-points, light settings) to 68 s (288 k-points) on 4 vCPUs, summing to 3.7 min.", "r²SCAN relaxation (18 atoms, 180 k-points, 5 steps): 82 s on 4 vCPUs (Intel Xeon Platinum 8259CL).", "r²SCAN single point with band energies (18 atoms, 180 k-points, bands at 160 k-points): 2.7 min on 4 vCPUs (Intel Xeon Platinum 8488C).", "Together these used 32 vCPU-minutes."]}}